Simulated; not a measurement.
{"formula": "GaTaO4", "space_group": "P2/c", "property": "refractive index and optical absorption", "method": {"name": "r²SCAN by independent particles, moved to HSE06's gap, without excitons, local fields, phonons or spin–orbit coupling", "program": "dft", "known_error": "In our tests on 54 crystals with direct gaps over 1.2 eV, it missed the refractive index measured below the gap by 3% on average, while Abbe numbers were about a quarter too high, and absorption near the edge was often only half the measured."}, "notes": ["The onsets share the error of HSE06's gap. In our tests on 35 oxides of early transition metals to which it gave over 4 eV, HSE06's gap was always wider than the measured one, mostly an edge of absorption, by 1.0 eV on average.", "Coordinates of k are in the reciprocal axes of the conventional cell.", "The remaining notes are on the crystal's structure and ground state.", "In a wide-gap oxide of Ti, V, Nb, Ta, Mo or W, the gap in r²SCAN is typically 0 to 15% below the measured edge of absorption, by our tests."], "values": {"refractive_index_at_long_wavelengths": 2.09, "electronic_permittivity": 4.35, "refractive_index_at_589_nm": 2.13, "refractive_index_at_589_nm_by_polarisation": {"along b": 2.08, "at 24° from a": 2.13, "at 23° from c": 2.17}, "birefringence_at_long_wavelengths": 0.089, "birefringence_at_589_nm": 0.096, "abbe_number": 37, "onset_of_direct_absorption_at_1_per_μm_eV": 5.42, "onset_above_band_gap_eV": 0.25, "onset_of_direct_absorption_at_10_per_μm_eV": 5.78, "direct_absorption_at_589_nm_per_μm": 0, "efficiency_of_an_ideal_solar_cell_0.5_μm_thick_by_direct_absorption_percent": 0.0}, "structure": {"cell": {"a": 4.595, "b": 5.574, "c": 4.966, "beta": 90.53}, "sites": [["Ga", "2e", 0, 0.1617, 0.25], ["Ta", "2f", 0.5, 0.6797, 0.25], ["O", "4g", 0.229, 0.1139, 0.9207], ["O", "4g", 0.2718, 0.386, 0.4194]], "relaxed_in": "r²SCAN", "starting_structure": "a calculated one from the Materials Cloud three-dimensional crystals database, as copied in the data set Massive Atomic Diversity"}, "ground_state": {"method": "r²SCAN", "program": "dft", "energy_above_hull_meV_per_atom": 0, "magnetic_order": "none"}, "notes_on_the_results": {"notes": ["Every transition is moved up by 1.10 eV, which makes the least direct gap 5.38 eV, as in HSE06. The band gap in HSE06 is 5.17 eV, and without phonons nothing is absorbed between the two.", "The transition across r²SCAN's least direct gap, at a point near k = (0.29, 0.49, 0.35), is weak: its Kane energy 2|p|²/m is 0.02 eV, as a mean over polarisations. The first transition at that point whose mean Kane energy is 1 eV or more lies 1.24 eV higher.", "Some polarisation reaches 1 per μm at 5.38 eV, and at 5.55 eV all of them do, a spread of 0.17 eV.", "Up to 12 eV, the mean ε₂, smoothed, has a peak of 7.8 at 7.0 eV."]}, "run_times": {"this_property": ["HSE06 single point with band energies (12 atoms, 48 k-points, bands at 8 k-points): 74 s on 16 vCPUs (Intel Xeon).", "r²SCAN single point with independent-particle optics, 2 runs (12 atoms, 150 k-points): 12 s (1 k-point for the optics, 30 empty bands) and 5.2 min (41 empty bands) on 4 vCPUs (AMD EPYC).", "Together these used 41 vCPU-minutes."]}}